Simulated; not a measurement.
{"formula": "Na3Al(PO4)2", "space_group": "C2/m", "property": "band gap under pressure", "method": {"name": "r²SCAN, from cells of slightly less and more volume with the shape and atoms relaxed, at 0 K", "program": "dft", "known_error": "In our tests of r²SCAN on nine mostly stiff crystals without moments, the gap's dE/d ln V was on average 1.0 eV from the measured one and its dE/dP 7 meV per GPa, though a soft crystal's error per GPa can be many times that."}, "notes": ["The remaining notes are on the crystal's structure and ground state.", "The gap in r²SCAN is typically 20 to 30% too narrow, by our tests."], "structure": {"cell": {"a": 8.299, "b": 5.211, "c": 6.972, "beta": 90.69}, "sites": [["Na", "2a", 0, 0, 0], ["Na", "4i", 0.3057, 0, 0.7713], ["Al", "2c", 0, 0, 0.5], ["P", "4i", 0.3464, 0, 0.2862], ["O", "4i", 0.2196, 0, 0.4441], ["O", "4i", 0.2673, 0, 0.0905], ["O", "8j", 0.0439, 0.2581, 0.6935]], "relaxed_in": "r²SCAN", "starting_structure": "a calculated one, made by putting other elements into a structure from the Materials Project or the Crystallography Open Database and relaxing it with the learned potential PET-OMat"}, "values": {"gap_slope_with_pressure_meV_per_GPa": 71.5, "gap_slope_with_log_volume_eV": -6.65, "least_direct_gap_slope_with_log_volume_eV": -6.88, "hydrostatic_bulk_modulus_GPa": 93.1}, "ground_state": {"method": "r²SCAN", "program": "dft", "energy_above_hull_meV_per_atom": 0, "band_gap_eV": 5.64, "magnetic_order": "none"}, "notes_on_the_results": {"notes": ["With 2% less and more volume (steps of 0.02 in ln V), and the shape and atoms relaxed, the pressure changes by +1.97 and −1.76 GPa, which is a bulk modulus of 93.1 GPa. Each 1% of volume changes a by 0.30%, b by 0.24% and c by 0.46%, and the angles too.", "The r²SCAN gap changes by +134 meV when squeezed and by −132 meV when stretched, so dE/d ln V is −6.65 eV and dE/dP is 71.5 meV per GPa.", "The least direct gap changes by +138 meV when squeezed and by −138 meV when stretched, so its dE/d ln V is −6.88 eV and its dE/dP is 73.9 meV per GPa."]}, "run_times": {"this_property": ["r²SCAN relaxation in a fixed cell, 7 runs (14 atoms, 240 k-points): from 9 s (2 steps) to 30 s (6 steps) on 16 vCPUs (Intel Xeon), summing to 1.9 min.", "r²SCAN single point with band energies, 3 runs (14 atoms, 60 k-points): from 14 s (bands at 54 k-points) to 32 s (bands at 79 k-points) on 4 vCPUs (Intel Xeon), summing to 61 s.", "Together these used 34 vCPU-minutes."]}}